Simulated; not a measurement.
{"formula": "CsGdHgSe3", "space_group": "Cmcm", "property": "relaxed structure and ground state", "method": {"name": "r²SCAN", "program": "ABINIT 10.8.3", "in_general": "The crystal is relaxed with density functional theory in ABINIT, a plane-wave PAW code, using r²SCAN, a meta-GGA functional, with spin. DFT starts from a learned potential's guess (PET-MAD or PET-OMat) where that lies near the starting structure, and from the starting structure too where the guess goes far. A few collinear magnetic orders are tried wherever a moment survives, and the relaxation keeps the starting symmetry unless such an order lowers it. All this is at 0 K, for perfectly ordered crystals, without zero-point energy, spin–orbit coupling, a Hubbard U or long-range dispersion forces. ABINIT's PAW files are the JTH set, which was made with PBE."}, "caution": "Some of these results are doubtful; see the notes after them.", "values": {"volume_Å3_per_atom": 32.47, "density_g_per_cm3": 6.2, "formation_energy_eV_per_atom": -1.432, "band_gap_eV": 1.74, "least_direct_gap_eV": 1.74, "magnetic_order": "ferromagnetic", "net_spin_moment_μB_per_formula_unit": 7.0, "largest_atomic_spin_moment_μB": 6.99}, "structure": {"cell": {"a": 4.312, "b": 16.141, "c": 11.199}, "sites": [["Cs", "4c", 0, 0.2562, 0.25], ["Gd", "4a", 0, 0, 0], ["Hg", "4c", 0, 0.5465, 0.25], ["Se", "4c", 0, 0.9405, 0.25], ["Se", "8f", 0, 0.3795, 0.5433]], "relaxed_in": "r²SCAN", "starting_structure": "a measured one from the Crystallography Open Database", "before_relaxation": {"space_group": "Cmcm", "cell": {"a": 4.276, "b": 15.877, "c": 11.114}, "sites": [["Cs", "4c", 0, 0.2566, 0.25], ["Gd", "4a", 0, 0, 0], ["Hg", "4c", 0, 0.546, 0.25], ["Se", "4c", 0, 0.9392, 0.25], ["Se", "8f", 0, 0.3772, 0.544]]}}, "measured": ["Measured at 153 K: a = 4.276 Å, b = 15.877 Å and c = 11.114 Å (Mitchell et al., Inorganic Chemistry, 2003; COD 4313801). The relaxed volume is 3.3% larger. In the measured cell, the relaxed fractional coordinates put every atom within 0.04 Å of its measured place."], "notes_on_the_results": {"notes": ["Relaxed CsGdHgSe₃: space group Cmcm, 12 atoms in the primitive cell, 32.47 Å³ per atom, 6.20 g/cm³", "Neighbours: Cs has 8 Se (2 at 3.67, 2 at 3.84 and 4 at 3.85 Å). Gd has 6 Se (4 at 2.94 and 2 at 2.96 Å) [GdSe₆ octahedron, angles 86 to 94°]. Hg has 4 Se (2 at 2.60 and 2 at 2.75 Å) [HgSe₄ tetrahedron, angles 103 to 125°]. Se1 has 2 Hg at 2.75 Å, 2 Gd at 2.96 Å and 2 Cs at 3.67 Å. Se2 has 1 Hg at 2.60 Å, 2 Gd at 2.94 Å and 3 Cs (1 at 3.84 and 2 at 3.85 Å). The shortest Gd–Hg distance is 3.61 Å.", "Formation energy: −1.432 eV per atom, from bcc Cs (space group Im-3m), ferromagnetic hcp Gd (space group P6_3/mmc), solid Hg (space group R-3m) and trigonal Se (space group P3_121).", "Magnetism: undecided, since the lowest states are too close to rank with confidence. One has opposed spins and no net moment, and the results here are for another, which is ferromagnetic, with a net moment of 7.00 μB per formula unit (μ₀M = 0.419 T). The pairs that Se bridges at over 140° are Gd–Se–Gd at 5.60 Å (142°). The moments within atomic spheres, whose radii are about 0.4 of each atom's shortest bond and so grow with it, are Gd 6.99 μB.", "No state is clearly lower than this one, of those found from nine collinear starts. On the structure relaxed from parallel spins, rougher runs with fewer k-points give the states these energies in meV per Gd, by the share of Gd–Gd pairs that are opposed: all at 4.31 Å, half at 5.60 Å and half at 8.35 Å, −58; none at 4.31 Å, all at 5.60 Å and all at 8.35 Å, −58; none at 4.31 Å, none at 5.60 Å and all at 8.35 Å, −56; none at 4.31 Å, half at 5.60 Å and all at 8.35 Å, −47; parallel, 0. With the full k-points, and relaxed only where that promised a gain, the best other state lies 1.7 meV per Gd lower. That is within these runs' error, and here parallel spins are shown. The list leaves out further states, from −2.3 up.", "The rougher runs and the final ones disagree by far more than their k-points explain, so they probably reached different fillings of the orbitals. So the differences from parallel spins in the list aren't couplings of the spins and aren't counted as such, and the order is in doubt.", "Band gap (r²SCAN): 1.74 eV, direct, at Γ. Both edges belong to the majority spin."], "on_the_method": {"caveats": ["The rougher runs and the final ones disagree by far more than their k-points explain, so they probably reached different fillings of the orbitals. So the differences from parallel spins in the list aren't couplings of the spins and aren't counted as such, and the order is in doubt."]}}, "run_times": {"this_calculation": ["ABINIT, r²SCAN single point, 17 runs (spin-polarised): from 22 min (24 atoms, 6 k-points, light settings) to 4.5 h (24 atoms, 12 k-points, light settings) on 16 vCPUs, summing to 23 h.", "The learned potential PET-OMat, finite-difference Hessian to precondition DFT's relaxation (12 atoms): 14 s on 4 vCPUs (AMD EPYC).", "ABINIT, r²SCAN relaxation (12 atoms, 48 k-points, spin-polarised, 3 steps): 79 min on 16 vCPUs (AMD EPYC).", "ABINIT, r²SCAN single point with band energies (12 atoms, 81 k-points, bands at 53 k-points, spin-polarised): 31 min on 16 vCPUs (AMD EPYC).", "Together these used 392 vCPU-hours."]}}